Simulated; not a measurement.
{"formula": "BaPd(SO4)2", "space_group": "C2/m", "property": "point defect", "of": {"defect": "N on O's site", "site": ["O", "8j", 0.0027, 0.2606, 0.314]}, "method": {"name": "r²SCAN supercell at one k-point, searched from several starting structures in PBEsol, corrected for its size, and set against HSE06's band edges", "program": "VASP 6.6.1, with our DFT code for the band edges and the permittivity, our DFT code for the search for higher spins, and pydefect 0.10.1 for the correction", "known_error": "Twenty-four acceptors' levels were 0.26 eV from measured ones on average, and mostly too deep; formation energies were 0.5 eV off for Schottky and Frenkel pairs, nearly all in halides, and a like calculation of neutral oxygen vacancies was 0.8 eV off."}, "notes": ["N₂ and O₂ are taken as no richer than at 1000 K and 1 bar, and all else is at 0 K.", "The remaining notes are on the crystal's structure and ground state.", "In our tests on compounds of Rh, Ir, Pd, Pt or Au with oxygen or a halogen, the gap in r²SCAN was typically 30 to 50% narrower than HSE06's, which may itself be too wide."], "structure": {"cell": {"a": 10.408, "b": 5.069, "c": 8.14, "beta": 118.7}, "sites": [["Ba", "2a", 0, 0, 0], ["Pd", "2c", 0, 0, 0.5], ["S", "4i", 0.406, 0, 0.232], ["O", "4i", 0.285, 0, 0.2724], ["O", "4i", 0.3637, 0, 0.0317], ["O", "8j", 0.0027, 0.2606, 0.314]], "relaxed_in": "r²SCAN", "starting_structure": "a calculated one from the Alexandria database"}, "values": {"host_band_gap_eV": 3.33, "stable_charges": null, "transition_levels": [{"charges": "+1/0", "above_valence_band_eV": null, "below_conduction_band_eV": null}, {"charges": "0/-1", "above_valence_band_eV": 2.51, "below_conduction_band_eV": 0.82}], "formation_energy_with_fermi_level_at_valence_band_top_eV": {"+1": null, "0": 3.28, "-1": 5.79}, "formation_energy_with_fermi_level_in_mid_gap_eV": 3.28, "growth_for_these_energies": {"favours_the_defect": "most", "chemical_potentials_from_elements_at_0_K_eV": {"N": -1.03, "O": -1.37}, "in_equilibrium_with": ["the phases into which the crystal would decompose, in its place", "N₂ gas at 1000 K and 1 bar", "solid PdSO₄ from OQMD", "solid PdS from the Materials Project"]}, "unpaired_electrons": {"+1": null, "0": 1, "-1": 0}, "capture_of_a_carrier": {"charge_before": -1, "captures": "hole", "zero_phonon_line_eV": 2.51, "relaxation_energy_eV": 0.84, "mean_phonon_energy_meV": 88, "huang_rhys_factor": 9.6, "classical_barrier_to_nonradiative_capture_eV": 0.83, "emission_peak_if_radiative_eV": 1.67, "emission_width_at_300_K_eV": 0.66}}, "ground_state": {"method": "r²SCAN", "program": "our DFT code", "energy_above_hull_meV_per_atom": 25, "magnetic_order": "none"}, "notes_on_the_results": {"notes": ["Charges from +1 to −1 were calculated, in a supercell of 48 atoms whose images lie 9.6 Å apart. There, at one mean-value k-point, away from Γ, VASP relaxed ten defect structures with PBEsol, and then, with r²SCAN, the best at each charge that the defect held. A relaxation stops, often at its first step in the second functional, once it is predicted to gain under 4 meV more in the first or 8 meV in the second, and that gain is counted. One that runs out of steps may have up to 50 meV left. The size correction (after Kumagai and Oba) uses a static permittivity of 4.9 to 8.3 by axis. Of three sites it is on the one that is lowest at a charge of −1, by 0.55 and 0.98 eV in PBEsol. Its other charges were started only there, and on another site its levels may differ.", "Aligned by the mean electrostatic potential, HSE06's valence-band top lies 1.08 eV below r²SCAN's, and its conduction-band bottom 0.68 eV above r²SCAN's, whose gap is 1.57 eV with the supercell's settings. Unless it is said below, a deep level stays put while those edges move, so its depth changes by that edge's shift.", "At a charge of −1, it has 1 S at 1.51 Å and 1 Pd at 1.95 Å, where O had 1 S at 1.51 Å and 1 Pd at 2.02 Å. At a charge of 0, with one unpaired electron and 80% of the atoms' spin on one N and one Pd, it has 1 S at 1.60 Å and 1 Pd at 1.89 Å, where O had 1 S at 1.51 Å and 1 Pd at 2.02 Å. At a charge of +1, it has 1 S at 1.61 Å and 1 Pd at 1.85 Å, where O had 1 S at 1.51 Å and 1 Pd at 2.02 Å.", "These energies put the crystal 25 meV per atom above its competing phases of other formulas, which is within the functional's error, so it is taken as level with them, which narrows the chemical potentials' range or fixes them.", "Where a closed shell's last filled and first empty orbitals lay close in energy and were at least partly localised, our DFT code relaxed it in r²SCAN both without spin and as a triplet. For the charge of +1, where they lay 0.03 eV apart, the triplet puts a hole into the valence band, and so isn't counted as a state of the defect; its total energy is 0.18 eV lower than the closed shell's. With the true, wider gap the defect might hold such a triplet, so the spin at +1 is unsure in r²SCAN. For the charge of −1, where they lay 0.43 eV apart, the triplet lies 1.04 eV higher than the closed shell once the spread carriers have moved with the band edges (0.36 eV higher before). No state with opposed spins and no net moment was sought.", "At a charge of −1 the defect can capture a hole from the valence-band top, which frees 2.51 eV. The atoms then move, by 2.2 amu^½ Å in mass-weighted distance, and give 0.84 eV to phonons, so the emission peaks at 1.67 eV. Of that relaxation, 0.42 eV is the correction for the cell's size, mostly for the ions' polarisation beyond it. The motion and its forces are only those within the cell. By the forces that set off that motion, the phonons' mean energy is 88 meV, and so the Huang–Rhys factor is 9.6. That makes the band 0.64 eV wide at half its height in the cold, and 0.66 eV at 300 K. The two states' parabolas cross 0.83 eV up, which is the classical barrier to capture without light. Any error in HSE06's gap passes into these energies. Stiff modes rule the phonons' mean energy, so the Huang–Rhys factor is a lower bound. The hole is taken from its band's edge, though by this method it first traps itself in this crystal, by 0.43 eV, which would lower the zero-phonon line by as much. In our tests in GaN, this method's emission peaks were 0.15 to 0.9 eV too low.", "This method gives each carrier all of its band edge's move from r²SCAN to HSE06, or none of it, though a carrier may really take a part. Carriers that several atoms near the defect share are given none, which may leave the calculated state too low at a charge of +1. So the energy at a charge of +1 turns on that, and isn't settled. That leaves the list of stable charges and the level (+1/0) unsettled.", "By this method, the last hole at a charge of +1 is bound hardly more deeply, if at all, than one that traps itself in the perfect crystal, which gains 0.43 eV with its self-interaction avoided. So it may belong or pass to the host, and that charge may not be stable. By this method, the last electron at a charge of −1 is bound hardly more deeply, if at all, than one that traps itself in the perfect crystal, which gains 0.86 eV with its self-interaction avoided. So it may belong or pass to the host, and that charge may not be stable. Only the nearest neighbours are listed, so longer bonds may be left out. In such a compound of Pd, HSE06's gap may be too wide as well as too narrow, and the levels' depths err with it. The edges' error also passes into the formation energies of charged states, and of those with a shallow or localised carrier.", "With two or more holes, this defect may have a lower structure than the search found, since the atoms around it can then bond or move in more ways than were tried. So the values that this is likeliest to change aren't given, and the others are for the structures that were found."]}, "run_times": {"this_property": ["Our DFT code, r²SCAN single point (12 atoms, 60 k-points): 12 s on 4 vCPUs (Intel Xeon).", "Our DFT code, HSE06 single point with band energies (12 atoms, 60 k-points, bands at 2 k-points): 52 s on 16 vCPUs (Intel Xeon).", "Our DFT code, r²SCAN single point with band energies (12 atoms, 100 k-points, bands at 4 k-points): 12 s on 4 vCPUs (Intel Xeon).", "Our DFT code, r²SCAN DFPT Γ-point phonons, permittivity and Born charges with their ground state (12 atoms, 100 k-points, further k-points of its own for the field's response): 56 s on 16 vCPUs (Intel Xeon).", "pydefect, finite-size charge corrections, 13 runs: 2 to 3 s each on 4 vCPUs (AMD EPYC), summing to 27 s.", "Our DFT code, r²SCAN relaxation of a supercell's atoms, to compare its spins, 4 runs (48 atoms, 1 k-point): from 95 s (spin-polarised, 4 steps) to 19 min (spin-polarised, 14 steps) on 4 vCPUs (Intel Xeon), summing to 24 min.", "Its runs, timed or not, include those on the perfect crystal, and any on an element, but not those behind its hull of competing phases."]}}